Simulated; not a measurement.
{"formula": "AuSn4", "space_group": "Ccce", "property": "electron–phonon coupling and superconductivity", "method": {"name": "Harmonic phonons and their coupling to the electrons by linear response in r²SCAN, without spin–orbit coupling, and then the isotropic Eliashberg equations, with an assumed μ* of 0.13, the conventional value (arXiv:cond-mat/9604124), which we take at the phonons' root mean square energy", "program": "dft", "known_error": "In our tests on 39 superconductors it gave 0.3 to 5.5 times the measured transition temperature, and typically 1.3 times, on 20 its λ was typically 1.5 times the value inferred from experiment, and a few metals that hardly superconduct, or don't, got transitions of up to 12 K."}, "notes": ["The mesh of phonons stands for a supercell 13 Å wide. The electrons' smearing of 0.4 eV, with which the phonons were calculated, can hide a weak charge-density wave. For the sums over the Fermi surface, the phonons and their coupling were interpolated onto a much denser mesh.", "Spin–orbit coupling is left out, which may matter with Au.", "Our own script gets the gap at 0 K, which is Δ and not 2Δ, from the isotropic transition by Mitrović's fit, the coherence length from that gap, and the penetration depth from λ and the plasma energy, as means over directions for a crystal without defects.", "The remaining notes are on the crystal's structure and ground state.", "r²SCAN puts grey tin, the reference for Sn, about 0.1 eV per atom too far below white tin, the metal (against the real difference in Mehl et al., arXiv:2010.07168). So a metal's formation energy can be about 0.1 eV too high for each Sn atom, as our fit to measured intermetallics also finds, with a wide scatter. That changes its energy above the hull only where elemental Sn is a competing phase."], "structure": {"origin_choice": 2, "cell": {"a": 6.577, "b": 11.853, "c": 6.538}, "sites": [["Au", "4a", 0, 0.25, 0.25], ["Sn", "16i", 0.1647, 0.1194, 0.5852]], "relaxed_in": "r²SCAN", "starting_structure": "a measured one from the Crystallography Open Database"}, "values": {"electron_phonon_coupling_lambda": 0.84, "lambda_by_the_element_that_moves": {"Au": 0.2, "Sn": 0.64}, "three_lowest_branches_share_of_lambda_percent": 24, "most_strongly_coupled_share_of_the_zone_that_gives_half_of_lambda_percent": 46, "superconducting_temperature_K": 3.2, "superconducting_temperature_at_other_mu_star_K": {"0.10": 4.0, "0.16": 2.4}, "superconducting_temperature_anisotropic_K": 3.2, "superconducting_temperature_by_mcmillans_formula_K": 3.4, "superconducting_temperature_by_allen_and_dynes_formula_K": 3.6, "superconducting_gap_meV": 0.51, "gap_spread_percent": 26, "london_penetration_depth_nm": 49, "coherence_length_nm": 180, "sommerfeld_coefficient_with_phonon_enhancement_mJ_per_K2_per_mol_of_formula_units": 9.6, "states_of_both_spins_at_fermi_level_per_eV_per_atom": 0.44, "plasma_energy_eV": 5.5, "root_mean_square_fermi_speed_1e6_m_per_s": 0.82, "coupling_weighted_logarithmic_mean_phonon_energy_meV": 6.9, "coupling_weighted_root_mean_square_phonon_energy_meV": 9.0, "lambda_times_mean_square_phonon_energy_meV2": 69, "phonon_energy_below_which_half_of_lambda_lies_meV": 6.6, "highest_phonon_energy_meV": 17}, "measured": ["The measured superconducting critical temperature is 2.42 K, by heat capacity, on a single crystal, for the crystal whose published structure has space group Aea2 (Shen et al., Communications Materials, 2020).", "Measured on AuSn4 (orthorhombic, Aea2): superconducting temperature 2.38 K."], "ground_state": {"method": "r²SCAN", "program": "dft", "energy_above_hull_meV_per_atom": 85, "magnetic_order": "none"}, "notes_on_the_results": {"notes": ["The anisotropic transition temperature is from equations that let the gap vary over the Fermi surface, and follow the density of states away from the Fermi level. At a quarter of that temperature, the middle 90% of the states at the Fermi level have gaps of 0.45 to 0.58 meV, a spread of 26% of their mean.", "With an eighth of the points on the mesh for the Fermi surface, λ comes out 3% lower, and the transition 0.2 K lower. The full mesh's density of states is within 3% of the converged one. There were 2 runs, in which the phonons' mesh, the k-points and the Fermi surface's mesh stood for supercells of the following widths. At 12, 35 and 92 Å, the softest phonons depended much on their interpolation, and λ was 0.86. The run at 13, 39 and 105 Å gave this result. At q = (0.5, 0.5, 0) and q = (0.5, 0.5, 0.5) in the reciprocal axes of the cell that is given, where a distortion would double the primitive cell, the phonons are merely interpolated, so an instability there could be missed.", "The remaining notes are on the crystal's structure and ground state.", "The crystal's relaxation began in space group Aea2 with 10 atoms in the primitive cell, and ended within 0.03 Å of the higher symmetry of space group Ccce."]}, "run_times": {"this_property": ["r²SCAN single point, 2 runs (10 atoms): 8 s (36 k-points) and 22 s (360 k-points) on 4 vCPUs (AMD EPYC).", "r²SCAN relaxation, 2 runs (10 atoms, 5 steps): 12 s (144 k-points) and 46 s (360 k-points) on 16 vCPUs (AMD EPYC).", "r²SCAN DFPT electron–phonon coupling with its ground state, Boltzmann resistivity and Eliashberg equations, 2 runs (10 atoms): 96 min (162 k-points, 6-point q-mesh, 3,072-point fine k- and q-mesh) and 4.1 h (216 k-points, 8-point q-mesh, 4,096-point fine k- and q-mesh) on 60 vCPUs (Intel Xeon).", "Together these used 340 vCPU-hours."]}}